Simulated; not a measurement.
{"formula": "PbTiO4", "space_group": "I4_1md", "property": "second-order optical susceptibility", "method": {"name": "r²SCAN perturbation theory to third order, for the electrons at low frequency with the ions held", "program": "The DFT code, with our own scripts for the figures over directions", "known_error": "In our tests on 17 crystals with gaps over 1.5 eV in r²SCAN, a main entry was typically 15% from the one measured with infrared light and at worst 3 times it, in NaNO₂, and small entries were far rougher."}, "notes": ["The response has local fields but no excitons, and keeps r²SCAN's own gap, which is about 1.5 eV on its k-mesh, though a mesh can miss the band edges.", "d is half of χ⁽²⁾, in Voigt's notation with x, y and z along a, b and c. Symmetry, and Kleinman's at low frequency, gives the entries that aren't listed, and all change sign in the inverted crystal.", "A powder's d is Kurtz and Perry's root mean square over orientations, which ignores phase matching. The largest d is a size, without its sign.", "Where a cation has a lone pair, as Pb, Bi and Sn can, r²SCAN can greatly overstate the polar distortion, as it did in PbTiO₃ and Sn₂P₂S₆.", "The tests that give the known error had no compound of Pb.", "The values leave out spin–orbit coupling.", "The remaining notes are on the crystal's structure and ground state.", "The gap in r²SCAN is typically 20 to 30% too narrow, by our tests."], "caution": "Some of these results are doubtful; see the notes after them.", "structure": {"cell": {"a": 6.745, "c": 6.41}, "sites": [["Pb", "4a", 0, 0, 0], ["Ti", "4a", 0, 0, 0.4947], ["O", "8b", 0, 0.3021, 0.5214], ["O", "8b", 0, 0.3105, 0.9758]], "relaxed_in": "r²SCAN", "starting_structure": "a calculated one from the Alexandria database"}, "values": {"powder_d_pm_per_V": 1.87, "largest_d_with_pump_and_harmonic_polarised_alike_pm_per_V": 4.23, "light_polarised_for_that_d": "along c", "d_pm_per_V": {"d33": 4.23, "d31": 0.2}, "refractive_indices_for_light_polarised": {"across c": 2.489, "along c": 2.737}, "miller_ratio_pm_per_V": 0.01}, "ground_state": {"method": "r²SCAN", "program": "dft", "energy_above_hull_meV_per_atom": 75, "magnetic_order": "none"}, "notes_on_the_results": {"notes": ["Miller's ratio is the powder's d over the cube of the mean linear susceptibility. The run bounds its own numerical error at 0.07 pm/V in an entry of d.", "A polar vibration, at 16i cm⁻¹, is too near zero to tell whether the crystal would distort."]}, "run_times": {"this_property": ["r²SCAN DFPT Raman tensors and χ⁽²⁾ with their ground state (12 atoms, 4×4×4 k-mesh, 6×6×6 k-mesh for the density and further k-points of its own for the field's response): 53 s on 16 vCPUs (AMD EPYC)."]}}